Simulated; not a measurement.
{"formula": "Sr2InN", "space_group": "P2_1/m", "property": "relaxed structure and formation energy", "method": {"name": "r²SCAN+rVV10", "program": "dft"}, "notes": ["A learned potential took the relaxation's first steps, and DFT finished it. No distortion of lower symmetry was looked for, except any that an order of spins or orbitals brings, so the crystal may be unstable against one.", "The hull is built from a list of measured and predicted phases of these elements, in the same method. Most of those were relaxed by a learned potential and then loosely by DFT, which in a few left the potential's cell as it was.", "The states at the Fermi level are averaged over about 0.1 eV.", "A label such as Sr1 counts that element's sites, in the structure's order.", "The formation energy is relative to fcc Sr (ferromagnetic in r²SCAN+rVV10, unlike the real metal; the moments lower that metal by about 8 meV per Sr atom), fcc In and N₂ molecules."], "caution": "Some of these results are doubtful; see the notes after them.", "structure": {"cell": {"a": 6.493, "b": 3.825, "c": 9.226, "beta": 108.33}, "sites": [["Sr", "2e", 0.007, 0.25, 0.3381], ["Sr", "2e", 0.4794, 0.25, 0.6502], ["In", "2e", 0.3183, 0.25, 1.0023], ["N", "2e", 0.7571, 0.25, 0.5084]], "relaxed_in": "r²SCAN+rVV10", "before_relaxation": {"source": "a calculated one from the Alexandria database", "space_group": "P2_1/m", "cell": {"a": 6.566, "b": 3.828, "c": 9.294, "beta": 106.45}, "sites": [["Sr", "2e", 0.0166, 0.25, 0.3404], ["Sr", "2e", 0.4742, 0.25, 0.6507], ["In", "2e", 0.3042, 0.25, 0.9999], ["N", "2e", 0.7548, 0.25, 0.5067]]}}, "values": {"formation_energy_eV_per_atom": -0.622, "energy_above_hull_meV_per_atom": 81, "cohesive_energy_eV_per_atom": 3.45, "band_gap_eV": 0.0, "states_at_fermi_level_per_eV_per_atom": 0.26, "unenhanced_sommerfeld_coefficient_mJ_per_K2_per_mol_of_atoms": 0.61, "density_g_per_cm3": 4.64, "volume_Å3_per_atom": 27.18, "magnetic_order": "antiferromagnetic", "kind_of_order_is_decided_in_this_method": true, "net_moment_μB_per_formula_unit": 0.0, "dimensions_of_bonding": 3, "is_polar": false, "nearest_neighbours_Å": {"Sr–N": 2.54, "In–In": 3.05}, "neighbours": {"Sr1": "3 N (2 at 2.58 and 1 at 2.59 Å), 9 Sr at 3.48 to 3.82 Å and 2 In at 3.72 Å", "Sr2": "3 N (1 at 2.54 and 2 at 2.60 Å), 9 Sr at 3.45 to 3.82 Å and 3 In (2 at 3.61 and 1 at 3.71 Å)", "In": "2 In at 3.05 Å (78° apart) and 5 Sr (2 at 3.61, 1 at 3.71 and 2 at 3.72 Å)", "N": "6 Sr at 2.54 to 2.60 Å [NSr₆ octahedron, angles 84 to 96°]"}, "lowest_mixture_of_other_formulas": [{"formula": "Sr19In8N7", "space_group": "Fm-3m", "share_of_atoms": 0.531, "formation_energy_eV_per_atom": -0.698, "structure_is_from": "the Materials Project"}, {"formula": "Sr5In2N4", "space_group": "Cmce", "share_of_atoms": 0.387, "formation_energy_eV_per_atom": -0.726, "structure_is_by_analogy": true}, {"formula": "SrIn2", "space_group": "P6_3/mmc", "share_of_atoms": 0.082, "formation_energy_eV_per_atom": -0.626, "structure_is_from": "the Materials Project"}], "energy_above_that_mixture_meV_per_atom": 81}, "notes_on_the_results": {"notes": ["Through its 3 N, each Sr shares edges with 3 Sr, and corners with 9 Sr (Sr–N–Sr 92 to 179°). That count leaves out In.", "Another structure of this formula, one built by analogy with a form of Ca₂InN, in space group Cmcm, lies 61 meV per atom below the crystal. That structure has a formation energy of −0.683 eV per atom and 25.8 Å³ per atom, and is listed with 8 atoms in its primitive cell. On its own mesh of k-points, that structure's gap is zero in r²SCAN+rVV10.", "Only some starts reach its moments, and DFT often gives such a metal moments that the real one lacks, so this one's may not be real.", "Its electrons could fill whole bands, but these overlap the next by at least 0.89 eV."], "on_the_method": {"known_error": "On compounds with a large volume per atom in our tests, it missed measured formation enthalpies by 0.06 eV per atom and volumes by 1.7% on average. Its competing phases and elements may have used any of our builds. Put on one zero, their energies agreed within 0.13 meV per atom in nine of ten, but about one magnetic run in fifty ended in another state."}}, "run_times": {"relaxation_and_ground_state": ["The learned potential PET-MAD, first guess at the structure, which DFT may not use (8 atoms): 9 s on 4 vCPUs (Intel Xeon).", "r²SCAN+rVV10 single point, 4 runs (8 atoms): from 11 s (144 k-points, light settings) to 17 s (48 k-points, spin-polarised) on 4 vCPUs (Intel Xeon), summing to 51 s.", "r²SCAN+rVV10 single point, 9 runs: from 5 s (8 atoms, 144 k-points, spin-polarised, light settings) to 20 s (8 atoms, 432 k-points, spin-polarised) on 16 vCPUs, summing to 1.8 min.", "r²SCAN+rVV10 relaxation, 4 runs (8 atoms): from 8 s (168 k-points, 5 steps) to 30 s (432 k-points, spin-polarised, 4 steps) on 16 vCPUs (AMD EPYC), summing to 68 s.", "r²SCAN+rVV10 single point with band energies (8 atoms, 432 k-points, bands at 306 k-points, spin-polarised): 39 s on 16 vCPUs (AMD EPYC).", "Together these used 61 vCPU-minutes."]}}